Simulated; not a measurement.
{"film": "amorphous GeSe₂", "guest": "Os", "charge": "0", "method": "Plane-wave PAW DFT in our DFT code, at Γ, in fixed periodic cells with one added atom of the guest. Many starts were proposed by a learned potential, and r²SCAN found every structure here, with a cutoff of 330 eV, coarse grids and a held total spin. Energies are single points at those structures, with a free spin and the program's search for lower electronic states, in r²SCAN, r²SCAN+rVV10 and PBEsol at 570 eV, and in HSE06 and DD-PBE0 at 510 eV. (The cutoffs are smooth, and the program's warnings quote their upper ends, 10% higher.) Another method may prefer another site, spin or path than r²SCAN's. DD-PBE0 is PBE0 with 1/ε∞ of exact exchange, here 0.18. A full shell with a wide gap was tested for a magnetic state only in r²SCAN. There is no spin–orbit coupling, and no thermal or zero-point term. A cell's highest filled and lowest empty Kohn–Sham levels are given where they lie at the guest, shifted for its images, which can put them outside the gap.", "cells": "The film is modelled by 6 periodic cells, with no surface, which were chosen from 10 for a low energy and a wide gap. First a learned NEP potential quenched them from the melt at a median rate of about 0.5 K/ps under 0.3 GPa, and the learned PET-MAD-S 1.6 annealed those. r²SCAN, in an earlier build of our DFT code, then aged each by keeping whichever of over 100 local disturbances lowered it, and r²SCAN+rVV10 relaxed it to zero stress. This record uses 3 of them. ", "check_against_measurements": "This film and charge haven't been checked. In the method's main check, which it missed, singly charged ions' barriers in SiO₂ and As₂Se₃ were about a quarter too low. Six looser comparisons were from 56% too low to 31% too high, and four disputed or doubtful measurements were missed by factors of 2 to 9.", "known_errors": "Cells' barriers scatter by a median 21% of their mean. A missed chain leaves a barrier too high, and a missed site too low. Searched twice as hard from another seed, 11 barriers under 2.8 eV moved by a mean of 7% (37% at worst). Higher ones are usually too high: 11 moved by a mean of 12% (39% at worst), mostly downwards. The RPA, at r²SCAN's structures, differed from 113 full shells' barriers by a mean of 4%, and VASP's r²SCAN from 14 barriers by 1%. In cells four times as large, 9 barriers at charge +1 moved by a mean of 1.4%, and 3 other saddles weren't found again. Real films have rarer and deeper traps, and other defects, than a few small cells do.", "film_alone": {"atoms_in_a_cell": {"Ge": 34, "Se": 68}, "density_g_per_cm3": 4.15, "r²SCAN_permittivity_at_Γ_as_a_median_of_three_cells": {"static": 7.86, "optical": 5.7}, "flaws_summed_over_these_cells": {"Ge with 2 bonds": 5, "Ge with 3 bonds": 3, "Se with 3 bonds": 4, "Se with 1 bonds": 1}}, "definitions": "A cell's barrier is the highest top on the lowest chain of hops found that takes the guest from its lowest site to a site at least 10 Å away, and counts from the lowest site. The search, in r²SCAN, pulled the guest from the low sites in many directions, ran elastic bands between some of them, converged the saddles that mattered, and relaxed to both sides of each. The other methods were run only at the first site and r²SCAN's one or two highest tops, so they can miss their own highest. It's that atom's own barrier, with no field and no other defect. The charge is the whole cell's, and the barrier has no correction for its images. The film's strain energy is that of its atoms as they stand, with the guest taken away, over the untouched film. Its lasting change compares the last site with the first, each emptied and relaxed. Two of the film's atoms count as bonded up to 0.33 Å over their covalent radii's sum, unless both are Si, Ge, B or P and they share two or more N, O or C neighbours. A bond is listed as broken or made only if their distance also changes by over 0.5 Å, and a metal's contacts with metals, Si or Ge aren't listed.", "this_charge's_mean_energy_over_the_stablest_at_mid-gap_eV": {"r²SCAN": 0.0, "HSE06": 0.0}, "mean_barrier_eV": {"r²SCAN": 3.21, "r²SCAN+rVV10": 3.16, "PBEsol": 2.91, "HSE06": 3.59, "DD-PBE0": 3.4}, "methods_spread_percent_of_r²SCAN's": 21, "methods_agree_on_the_cells'_order": true, "rates": {"about": "log₁₀ of the rate a second of such a move, from each method's mean barrier, with an assumed prefactor of 10¹³ a second, no field, and the film and the charge unchanged. An error of 0.2 eV is 1.5 powers of ten at 400 °C.", "100 °C": {"r²SCAN": -30.4, "r²SCAN+rVV10": -29.7, "PBEsol": -26.3, "HSE06": -35.5, "DD-PBE0": -32.9, "r²SCAN's_slowest_and_fastest_cells": [-32.2, -29.3]}, "400 °C": {"r²SCAN": -11.0, "r²SCAN+rVV10": -10.7, "PBEsol": -8.8, "HSE06": -13.9, "DD-PBE0": -12.5, "r²SCAN's_slowest_and_fastest_cells": [-12.0, -10.4]}}, "by_cell": {"cell 1": {"search": "5 paths that a learned potential proposed, 907 pulls (354 of them drawing together atoms of the film that had lost a bond) and 29 bands met 792 sites and 55 converged saddles, in 63,398 force calls, of which the last 5,085 gained little or nothing. It had gone on from a lower site that was found after it first ended.", "barrier_eV": {"r²SCAN": 3.16, "r²SCAN+rVV10": 3.12, "PBEsol": 2.81, "HSE06": 3.53, "DD-PBE0": 3.31}, "r²SCAN": {"lowest_site": {"film's_bonds_changed": {"broken": {"Ge–Se": 1}, "made": {"Ge–Se": 1}}, "neighbours_Å": "Ge 2.34, Ge 2.35, Se 2.44, Se 2.51, Se 2.54", "guest's_Bader_charge_e": -0.03, "cell's_moment_μB": 0, "highest_filled_level": {"share_on_the_guest": 0.41}, "film's_strain_energy_eV": 1.47, "atoms_within_3.6_Å_of_the_guest_xyz": "Ge -2.32 -0.24 -0.12; Ge -0.31 0.36 2.30; Se 0.17 -2.42 0.20; Se -0.07 2.50 -0.22; Se 1.17 0.10 -2.26; Ge -1.12 0.74 -3.24; Se -2.31 -1.38 -2.29"}, "highest_top": {"distance_from_the_lowest_site_Å": 8.1, "film's_bonds_changed_since_then": {"broken": {"Ge–Se": 4}, "made": {"Ge–Se": 4}}, "neighbours_Å": "Se 2.37, Se 2.37, Ge 2.45, Se 2.49, Ge 2.55", "guest's_Bader_charge_e": 0.13, "cell's_moment_μB": 0, "lowest_empty_level": {"share_on_the_guest": 0.29}, "film's_strain_energy_eV": 3.71, "atoms_within_3.6_Å_of_the_guest_xyz": "Se 2.22 0.19 -0.80; Se -1.45 -1.68 -0.84; Ge -1.95 1.48 -0.06; Se 0.72 -0.65 2.30; Ge 0.65 1.72 1.76; Ge -0.27 2.71 -2.28"}, "hops": [{"top_eV": 3.08, "top_is": "the highest point of a pull or a band, as no saddle converged", "neighbours_at_the_top_Å": "Ge 2.28, Se 2.42, Se 2.44, Se 2.44, Ge 2.52", "next_site_eV": 1.31, "neighbours_there_Å": "Ge 2.35, Se 2.38, Ge 2.39, Se 2.51, Se 2.54", "guest_moves_Å": 3.7, "film's_largest_move_Å": 2.1, "lesser_sites_passed": 9}, {"top_eV": 2.7, "neighbours_at_the_top_Å": "Se 2.37, Ge 2.37, Se 2.37, Se 2.38", "next_site_eV": 1.03, "neighbours_there_Å": "Ge 2.43, Se 2.46, Se 2.50, Se 2.52, Se 2.57, Se 2.69", "guest_moves_Å": 2.6, "film's_largest_move_Å": 1.7, "lesser_sites_passed": 2}, {"top_eV": 2.92, "neighbours_at_the_top_Å": "Ge 2.34, Se 2.48, Se 2.50, Se 2.53, Se 2.77", "next_site_eV": 1.09, "neighbours_there_Å": "Se 2.37, Ge 2.44, Ge 2.45, Se 2.50, Se 2.52, Se 2.58", "guest_moves_Å": 4.0, "film's_largest_move_Å": 2.5, "lesser_sites_passed": 6}, {"top_eV": 3.16, "top_is": "the highest point of a pull or a band, as no saddle converged", "neighbours_at_the_top_Å": "Se 2.37, Se 2.37, Ge 2.45, Se 2.49, Ge 2.55", "next_site_eV": 1.37, "neighbours_there_Å": "Ge 2.34, Ge 2.40, Ge 2.49, Se 2.52, Se 2.52, Se 2.54", "guest_moves_Å": 2.4, "film's_largest_move_Å": 3.0, "lesser_sites_passed": 4}, {"top_eV": 2.83, "top_is": "the highest point of a pull or a band, as no saddle converged", "neighbours_at_the_top_Å": "Ge 2.36, Se 2.48, Se 2.50, Ge 2.51, Ge 2.68, Se 2.69, Se 2.95", "next_site_eV": 0.35, "neighbours_there_Å": "Ge 2.39, Ge 2.41, Ge 2.42, Se 2.49, Se 2.52, Se 2.53", "guest_moves_Å": 1.8, "film's_largest_move_Å": 2.6, "lesser_sites_passed": 4}, {"top_eV": 1.58, "neighbours_at_the_top_Å": "Se 2.41, Ge 2.44, Ge 2.46, Ge 2.48, Se 2.50, Se 2.55, Se 3.13", "next_site_eV": 0.71, "neighbours_there_Å": "Ge 2.42, Ge 2.48, Ge 2.49, Se 2.50, Se 2.54, Se 2.62, Se 2.69", "guest_moves_Å": 0.3, "film's_largest_move_Å": 1.3}], "film's_bonds_changed_at_the_end": {"broken": {"Ge–Se": 4}, "made": {"Ge–Ge": 1, "Ge–Se": 3}}, "lasting_change_in_the_film_eV": -0.29}}, "cell 2": {"search": "456 pulls (202 of them drawing together atoms of the film that had lost a bond) and 19 bands met 432 sites and 18 converged saddles, in 32,958 force calls, of which the last 4,338 gained little or nothing.", "barrier_eV": {"r²SCAN": 3.34, "r²SCAN+rVV10": 3.3, "PBEsol": 3.26, "HSE06": 3.88, "DD-PBE0": 3.66}, "r²SCAN": {"lowest_site": {"film's_bonds_changed": {"broken": {"Ge–Se": 6, "Se–Se": 1}, "made": {"Ge–Se": 6}}, "neighbours_Å": "Se 2.31, Se 2.32, Se 2.40, Ge 2.44, Se 2.55", "guest's_Bader_charge_e": 0.36, "cell's_moment_μB": 0, "lowest_empty_level": {"share_on_the_guest": 0.31}, "film's_strain_energy_eV": 3.72, "atoms_within_3.6_Å_of_the_guest_xyz": "Se -1.33 -1.64 0.95; Se 0.10 2.19 0.78; Se 1.21 -0.57 -1.99; Ge 1.97 -0.71 1.26; Se -1.97 0.75 -1.44; Ge -0.72 -0.14 -3.35; Ge -1.21 3.12 -1.08"}, "highest_top": {"distance_from_the_lowest_site_Å": 7.0, "film's_bonds_changed_since_then": {"broken": {"Ge–Se": 4}, "made": {"Ge–Se": 4}}, "neighbours_Å": "Se 2.31, Se 2.33, Se 2.39, Se 2.46", "guest's_Bader_charge_e": 0.46, "cell's_moment_μB": 0, "lowest_empty_level": {"share_on_the_guest": 0.29}, "film's_strain_energy_eV": 4.7, "atoms_within_3.6_Å_of_the_guest_xyz": "Se -0.45 -1.59 1.62; Se -2.11 0.94 -0.35; Se -0.17 -1.17 -2.08; Se 2.02 1.30 -0.53; Ge -2.57 -0.50 -2.20; Se -0.53 2.79 1.92; Ge 1.78 2.47 1.64"}, "hops": [{"top_eV": 1.98, "top_is": "the highest point of a pull or a band, as no saddle converged", "neighbours_at_the_top_Å": "Ge 2.45, Se 2.47, Ge 2.49, Se 2.53, Se 2.55, Se 3.20", "next_site_eV": 0.45, "neighbours_there_Å": "Ge 2.45, Ge 2.50, Se 2.54, Se 2.54, Se 2.55, Se 2.68, Se 2.78, Ge 3.05", "guest_moves_Å": 1.9, "film's_largest_move_Å": 1.1}, {"top_eV": 2.55, "top_is": "the highest point of a pull or a band, as no saddle converged", "neighbours_at_the_top_Å": "Se 2.25, Se 2.33, Ge 2.46, Se 2.54", "next_site_eV": 0.55, "neighbours_there_Å": "Se 2.31, Se 2.31, Se 2.37, Ge 2.42, Se 2.65", "guest_moves_Å": 3.3, "film's_largest_move_Å": 1.8, "lesser_sites_passed": 3}, {"top_eV": 1.93, "top_is": "the highest point of a pull or a band, as no saddle converged", "neighbours_at_the_top_Å": "Ge 2.25, Se 2.29, Se 2.32, Se 2.40", "next_site_eV": 0.75, "neighbours_there_Å": "Se 2.31, Se 2.35, Ge 2.38, Se 2.40, Se 2.59", "guest_moves_Å": 1.8, "film's_largest_move_Å": 1.5, "lesser_sites_passed": 1}, {"top_eV": 2.01, "top_is": "the highest point of a pull or a band, as no saddle converged", "neighbours_at_the_top_Å": "Ge 2.34, Se 2.39, Se 2.39, Se 2.47, Ge 2.50", "next_site_eV": 0.79, "neighbours_there_Å": "Ge 2.31, Se 2.40, Se 2.43, Se 2.46, Se 2.58", "guest_moves_Å": 0.7, "film's_largest_move_Å": 1.4, "lesser_sites_passed": 2}, {"top_eV": 3.34, "top_is": "the highest point of a pull or a band, as no saddle converged", "neighbours_at_the_top_Å": "Se 2.31, Se 2.33, Se 2.39, Se 2.46", "next_site_eV": 1.38, "neighbours_there_Å": "Se 2.43, Se 2.48, Se 2.51, Se 2.52, Se 2.52, Se 2.66", "guest_moves_Å": 4.9, "film's_largest_move_Å": 2.2, "lesser_sites_passed": 7}, {"top_eV": 3.23, "neighbours_at_the_top_Å": "Se 2.29, Ge 2.34, Se 2.34, Ge 2.41", "next_site_eV": 2.41, "neighbours_there_Å": "Se 2.35, Se 2.37, Ge 2.39, Ge 2.46, Se 2.49", "guest_moves_Å": 3.3, "film's_largest_move_Å": 1.8, "lesser_sites_passed": 4}], "film's_bonds_changed_at_the_end": {"broken": {"Ge–Se": 7}, "made": {"Ge–Se": 7}}, "lasting_change_in_the_film_eV": 2.29}}, "cell 3": {"search": "445 pulls (176 of them drawing together atoms of the film that had lost a bond) and 21 bands met 439 sites and 19 converged saddles, in 32,886 force calls, of which the last 1,043 gained little or nothing.", "barrier_eV": {"r²SCAN": 3.13, "r²SCAN+rVV10": 3.07, "PBEsol": 2.66, "HSE06": 3.35, "DD-PBE0": 3.24}, "r²SCAN": {"lowest_site": {"film's_bonds_changed": {"broken": {"Ge–Se": 1}, "made": {"Ge–Se": 1}}, "neighbours_Å": "Ge 2.45, Se 2.46, Se 2.46, Se 2.50, Se 2.53, Se 2.53", "guest's_Bader_charge_e": 0.32, "cell's_moment_μB": 0, "highest_filled_level": {"share_on_the_guest": 0.35}, "film's_strain_energy_eV": 3.39, "atoms_within_3.6_Å_of_the_guest_xyz": "Ge -2.25 0.27 0.93; Se -0.93 0.56 -2.20; Se 0.62 2.38 0.09; Se 2.47 -0.26 -0.31; Se -0.59 -2.44 -0.31; Se 0.58 -0.59 2.39; Ge 2.69 0.54 2.06; Ge 0.27 -2.98 1.75"}, "highest_top": {"distance_from_the_lowest_site_Å": 5.9, "film's_bonds_changed_since_then": {"broken": {"Ge–Se": 4}, "made": {"Ge–Se": 3}}, "neighbours_Å": "Se 2.26, Se 2.40, Se 2.42, Se 2.57, Se 2.94", "guest's_Bader_charge_e": 0.33, "cell's_moment_μB": 0, "highest_filled_level": {"share_on_the_guest": 0.33}, "film's_strain_energy_eV": 4.03, "atoms_within_3.6_Å_of_the_guest_xyz": "Se 0.26 -1.17 -1.92; Se -0.64 -2.05 1.09; Se 2.07 0.14 1.24; Se 0.56 2.40 -0.73; Se -0.84 1.92 2.06; Ge -2.75 -0.26 -1.87; Ge 1.06 -3.29 -0.46"}, "hops": [{"top_eV": 1.78, "top_is": "the highest point of a pull or a band, as no saddle converged", "neighbours_at_the_top_Å": "Ge 2.40, Ge 2.42, Se 2.45, Se 2.51, Se 2.63, Se 2.70, Se 2.82", "next_site_eV": 0.5, "neighbours_there_Å": "Ge 2.41, Ge 2.44, Se 2.52, Se 2.55, Se 2.61, Se 2.62, Se 2.71", "guest_moves_Å": 2.2, "film's_largest_move_Å": 1.7}, {"top_eV": 2.84, "top_is": "the highest point of a pull or a band, as no saddle converged", "neighbours_at_the_top_Å": "Ge 2.28, Se 2.37, Se 2.40, Se 2.49", "next_site_eV": 1.69, "neighbours_there_Å": "Se 2.28, Se 2.32, Ge 2.33, Se 2.44", "guest_moves_Å": 2.5, "film's_largest_move_Å": 2.1, "lesser_sites_passed": 1}, {"top_eV": 2.9, "neighbours_at_the_top_Å": "Se 2.36, Se 2.37, Se 2.40, Se 2.46, Se 3.06", "next_site_eV": 1.73, "neighbours_there_Å": "Se 2.39, Se 2.44, Se 2.49, Se 2.50, Se 2.57, Se 2.77", "guest_moves_Å": 2.0, "film's_largest_move_Å": 1.8, "lesser_sites_passed": 5}, {"top_eV": 3.13, "neighbours_at_the_top_Å": "Se 2.26, Se 2.40, Se 2.42, Se 2.57, Se 2.94", "next_site_eV": 1.2, "neighbours_there_Å": "Se 2.35, Se 2.45, Ge 2.46, Ge 2.46, Se 2.49, Se 2.65", "guest_moves_Å": 1.3, "film's_largest_move_Å": 2.6, "lesser_sites_passed": 3}, {"top_eV": 2.59, "neighbours_at_the_top_Å": "Ge 2.41, Se 2.42, Se 2.45, Se 2.55, Se 2.59, Ge 2.60, Se 3.17", "next_site_eV": 1.37, "neighbours_there_Å": "Ge 2.42, Se 2.48, Se 2.48, Ge 2.53, Se 2.55, Se 2.59, Se 2.63", "guest_moves_Å": 2.8, "film's_largest_move_Å": 2.3, "lesser_sites_passed": 4}, {"top_eV": 3.03, "neighbours_at_the_top_Å": "Se 2.26, Se 2.42, Ge 2.49, Ge 2.51, Ge 2.66, Se 2.73, Ge 2.90", "next_site_eV": 2.34, "neighbours_there_Å": "Ge 2.43, Ge 2.46, Se 2.52, Se 2.54, Se 2.56, Se 2.67, Se 2.73", "guest_moves_Å": 3.4, "film's_largest_move_Å": 1.9, "lesser_sites_passed": 10}], "film's_bonds_changed_at_the_end": {"broken": {"Ge–Se": 6}, "made": {"Ge–Se": 4}}, "lasting_change_in_the_film_eV": 0.22}}}, "doubts": ["Some of these results are doubtful; see the notes after them."], "notes_on_the_results": {"doubts": ["The highest top in cell 1 is the highest point of a pull or a band, as no saddle converged, so it's rough.", "At the lowest site in cell 1, the guest binds to or undoes a flaw of the cell's own (Ge with 2 bonds, Se with 3 bonds), which may hold some of the charge, and may be rarer in a real film.", "At the highest top in cell 2, the state in HSE06 has opposite spins on different atoms, but the structure was found without spin.", "At the highest top in cell 2, the program questions the state or energy in HSE06 (gap_may_close).", "The highest top in cell 2 is the highest point of a pull or a band, as no saddle converged, so it's rough.", "At the lowest site in cell 2, the guest binds to or undoes a flaw of the cell's own (Ge with 2 bonds, Ge with 3 bonds), which may hold some of the charge, and may be rarer in a real film.", "In cell 2 the guest leaves the film damaged, so a lower way probably exists, which may be a collective one.", "At the lowest site in cell 3, the guest binds to or undoes a flaw of the cell's own (Se with 1 bonds), which may hold some of the charge, and may be rarer in a real film.", "In cell 3 the guest leaves the film damaged, so a lower way probably exists, which may be a collective one.", "In the single step over the highest top in cell 3, one of the film's atoms moves 1.9 Å, and the guest only 0.4 Å. That may be what frees the guest, or a lower chain may avoid it.", "The search in cell 3 was still finding lower chains or sites near its end."]}, "run_times": ["further relaxations at one charge, in r²SCAN at the searches' cutoff, in our DFT code, 3 runs (103 atoms): 170 to 201 s each on one H100.", "a stretch of the search for hops, in r²SCAN at the searches' cutoff, in our DFT code, 13 runs (103 atoms): 16 to 4,226 s each on one H100.", "searches for saddles and their ends with a learned potential, and not DFT, 8 runs (103 atoms): 455 to 908 s each on one shared H100.", "bands that could complete a lower chain, in r²SCAN at the searches' cutoff, in our DFT code, 4 runs (103 atoms): 31 to 114 s each on one H100.", "relaxations of the film with the guest taken out, in r²SCAN at the searches' cutoff, in our DFT code, 4 runs (102 atoms): 617 to 1,405 s each on 4 vCPUs (AMD EPYC 9755).", "single points in r²SCAN, with the search for lower states, in our DFT code, 13 runs (102 to 103 atoms): 371 to 5,235 s each on 8 vCPUs (AMD EPYC 9755).", "saddles from proposed paths, in r²SCAN at the searches' cutoff, in our DFT code (103 atoms): 262 s on one H100.", "single points in r²SCAN, then r²SCAN+rVV10, then PBEsol, with the search for lower states, in our DFT code, 9 runs (103 atoms): 803 to 1,934 s each on 8 vCPUs (AMD EPYC 9755).", "single points in HSE06, then DD-PBE0, with the search for lower states, in our DFT code, 9 runs (103 atoms): 57 to 136 s each on one H100."]}